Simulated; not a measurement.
{"material": "HfSi₂ on ZnSe(110)", "family": "semiconductors under one contact", "design": {"semiconductor": "ZnSe", "face": "(110)", "contact": "HfSi2"}, "name": "HfSi₂ on ZnSe(110)", "semiconductor": "ZnSe", "semiconductor_face": "(110)", "contact": "HfSi2", "contact_structure": "C49", "contact_space_group": "Cmcm", "spin": "none, so any magnetic order is left out", "terminating_element": null, "segregated_element": null, "method": "Periodic cells of alternating semiconductor and contact, each with two interfaces and its own orientation of the contact, which takes the strain. The learned potential PET-MAD chose each cell's endings and arrangement. Our DFT code then relaxed all but the semiconductor's middle in r²SCAN (PAW, 480 eV). A barrier joins r²SCAN's Fermi level to the bulk's HSE06 band edges through the electrostatic potential in that middle, with spin–orbit coupling in the valence edge. It and the interface energy are means of the cell's two interfaces. The interface energy is against the bulk semiconductor and the strained contact, whose strain energy is the learned potential's, at the chemical potentials given, which are in the middle of any range that is left free, and against the pure element for any added atoms. That with no reservoir has each cell at the potentials that favour it least, of those that the two crystals allow. A relaxation has settled once its forces are under 0.12 eV/Å and the next step promises under 0.03 eV, or once they are under 0.35 eV/Å and two steps have gained under 0.03 eV.", "check_against_measurements": {"summary": "The calculated electron barriers were compared with 84 published values, for cleanly laid metals and a few silicides on 16 semiconductors, and their difference between two semiconductors under one contact was 0.42 eV off (root mean square), or 0.38 eV without two partly finished cases. Diamond, SiC, GaN and ZnO were then set aside, as their barriers had been 0.6 to 1.2 eV off in separate checks of changing the contact, and on the other eleven it was 0.30 eV off, against 0.58 eV for predicting none, with barriers that were 0.16 eV too low on average, and nearly 0.4 eV on ZnS, ZnTe and CdTe. The difference between two contacts on one III–V crystal was worse than predicting none, and so was that between two nitrides or other such compounds on Si or Ge. On Ge, counting a later comparison, six of the seven contacts that were calculated under 0.35 eV measure 0.49 to 0.60. The ordered alloys, InAs, GaSb, AlSb, AlP, BP, BAs, BeTe, CdSe, the polar faces of CdS, compound contacts on any of these but Si and Ge, hole barriers, interface energies and the effect of changing the face are unchecked.", "properties": {"electron barrier": {"bar": "missed, with an error in a change of 0.42 eV, against a bar of 0.40 and 1.50 for predicting no change, once two partly finished cases are counted", "least_change_taken_as_resolved": "0.45 eV"}}, "failed": {"a barrier's change between two contacts on one III–V crystal": "an error in a change of 0.22 eV, against a bar of 0.40 and 0.17 for predicting no change", "a barrier's change between two nitrides or other such compounds on Si or Ge": "an error in a change of 0.36 eV, against a bar of 0.40 and 0.26 for predicting no change"}}, "notes": ["with one cell, the barrier is that of the arrangement found, and another search could give a different one", "every interface is clean and at 0 K; the search lets the outer 3 to 4 Å of each crystal mix, which for a reactive metal can take up most or all of the contact, as that may be only 11 Å thick", "the search is short and can miss the lowest arrangement, and the barriers have no image lowering or band bending", "the k-mesh is shifted to leave out the zone's centre, so states at a band's very edge aren't sampled; a negative barrier means that the Fermi level lies in the band, and its size is rough", "VASP supplied the band edges' small steps from the k-mesh to the true extrema, and the spin–orbit shift"], "caution": "Some of these results are doubtful; see the notes after them.", "electron_barrier_eV": 0.86, "hole_barrier_eV": 1.43, "hse06_band_gap_eV": 2.29, "interface_energy_J_per_m2": 0.52, "interface_energy_with_no_reservoir_J_per_m2": 1.53, "values_are": "means over the cells", "cells_without_a_result": 0, "barrier_standard_error_eV": 0.37, "barrier_standard_error_is": "from the difference between a cell's two interfaces", "chemical_potentials_against_the_elements_eV": {"Zn": -0.85, "Se": -0.85, "Hf": -0.84, "Si": -0.42}, "cells": [{"contact_face": "(021)", "contact_strains_percent": [3.4, -1.7], "area_angstrom2": 90.8, "formula": "Hf30Se58Si49Zn50", "electron_barrier_eV": 0.86, "hole_barrier_eV": 1.43, "interface_energy_J_per_m2": 0.52, "rough_electron_barriers_at_the_semiconductors_upper_and_lower_faces_from_the_field_in_its_middle_eV": [0.49, 1.23], "k_mesh": [4, 4, 1], "largest_force_eV_per_angstrom": 0.041, "relaxation_settled": true, "thickest_mixed_layer_angstrom": 0.0, "contact_atoms": 79, "contact_atoms_over_3.6_angstrom_from_the_semiconductors": 56, "structure_from_the_learned_potential": {"lattice_angstrom": [[8.015, 5.667, 0.0], [-8.015, 5.667, 0.0], [2.344, 0.934, 42.22]], "species": ["Si", "Si", "Si", "Si", "Si", "Si", "Si", "Si", "Si", "Si", "Si", "Si", "Hf", "Hf", "Hf", "Hf", "Hf", "Hf", "Si", "Si", "Se", "Se", "Se", "Zn", "Se", "Se", "Se", "Zn", "Se", "Se", "Se", "Se", "Zn", "Zn", "Zn", "Zn", "Zn", "Zn", "Zn", "Zn", "Se", "Se", "Se", "Se", "Se", "Se", "Se", "Se", "Zn", "Zn", "Zn", "Zn", "Se", "Se", "Se", "Se", "Zn", "Zn", "Zn", "Zn", "Se", "Se", "Se", "Se", "Zn", "Zn", "Zn", "Zn", "Se", "Se", "Se", "Se", "Zn", "Zn", "Zn", "Zn", "Se", "Se", "Se", "Se", "Zn", "Zn", "Zn", "Zn", "Se", "Se", "Se", "Se", "Zn", "Zn", "Zn", "Zn", "Se", "Se", "Se", "Se", "Zn", "Zn", "Zn", "Zn", "Se", "Se", "Zn", "Se", "Se", "Zn", "Zn", "Zn", "Se", "Zn", "Se", "Se", "Zn", "Zn", "Se", "Zn", "Zn", "Zn", "Zn", "Zn", "Se", "Se", "Se", "Se", "Se", "Se", "Se", "Se", "Hf", "Hf", "Hf", "Hf", "Hf", "Hf", "Si", "Si", "Si", "Si", "Si", "Si", "Si", "Si", "Si", "Si", "Si", "Hf", "Hf", "Hf", "Hf", "Hf", "Hf", "Si", "Si", "Si", "Si", "Si", "Si", "Si", "Si", "Si", "Si", "Si", "Si", "Hf", "Hf", "Hf", "Hf", "Hf", "Hf", "Si", "Si", "Si", "Si", "Si", "Si", "Si", "Si", "Si", "Si", "Si", "Si", "Hf", "Hf", "Hf", "Hf", "Hf", "Hf"], "cartesian_positions_angstrom": [[0.894, 4.287, -16.884], [0.921, 8.099, -16.859], [-7.104, 6.235, -16.844], [4.145, 4.308, -16.461], [4.185, 8.087, -16.484], [-3.834, 6.237, -16.452], [-1.601, 2.386, -15.608], [-1.594, 6.272, -15.597], [-1.755, 10.004, -15.421], [1.631, 2.45, -15.271], [1.622, 6.219, -15.274], [1.793, 10.007, -15.247], [4.325, 6.163, -14.573], [-3.563, 4.32, -14.565], [-3.705, 8.148, -14.497], [-0.219, 4.331, -14.369], [-0.138, 8.246, -14.325], [-0.121, 0.446, -14.314], [2.49, 8.002, -13.911], [-5.501, 6.238, -13.578], [-2.002, 2.148, -13.211], [-1.933, 6.537, -13.194], [4.085, 4.364, -12.519], [2.232, 2.691, -12.111], [-0.368, 10.038, -12.181], [-4.523, 4.594, -12.035], [0.44, 4.308, -11.908], [1.602, 8.626, -11.769], [-1.958, 7.161, -10.094], [5.995, 7.171, -10.104], [-5.995, 7.094, -9.99], [1.993, 7.096, -9.962], [-0.08, 11.43, -9.971], [-0.049, 5.709, -9.897], [-3.912, 5.816, -9.855], [4.086, 5.746, -10.01], [-1.999, 8.467, -8.053], [-2.01, 2.784, -8.045], [1.998, 2.854, -8.004], [2.007, 8.533, -7.983], [-0.005, 9.928, -8.039], [4.007, 4.257, -8.069], [-3.993, 4.242, -8.004], [-0.016, 4.228, -7.979], [2.004, 7.084, -6.011], [-2.004, 7.084, -6.011], [-2.004, 1.417, -6.011], [2.004, 1.417, -6.011], [-4.007, 5.667, -6.011], [0.0, 0.0, -6.011], [0.0, 5.667, -6.011], [4.007, 5.667, -6.011], [-4.007, 4.25, -4.007], [0.0, 9.918, -4.007], [0.0, 4.25, -4.007], [4.007, 4.25, -4.007], [-2.004, 8.501, -4.007], [2.004, 2.834, -4.007], [2.004, 8.501, -4.007], [-2.004, 2.834, -4.007], [-2.004, 7.084, -2.004], [2.004, 1.417, -2.004], [2.004, 7.084, -2.004], [-2.004, 1.417, -2.004], [0.0, 0.0, -2.004], [4.007, 5.667, -2.004], [-4.007, 5.667, -2.004], [0.0, 5.667, -2.004], [0.0, 9.918, 0.0], [4.007, 4.25, 0.0], [-4.007, 4.25, 0.0], [0.0, 4.25, 0.0], [2.004, 2.834, 0.0], [-2.004, 2.834, 0.0], [-2.004, 8.501, 0.0], [2.004, 8.501, 0.0], [2.004, 1.417, 2.004], [-2.004, 1.417, 2.004], [-2.004, 7.084, 2.004], [2.004, 7.084, 2.004], [4.007, 5.667, 2.004], [0.0, 5.667, 2.004], [0.0, 0.0, 2.004], [-4.007, 5.667, 2.004], [4.007, 4.25, 4.007], [0.0, 4.25, 4.007], [0.0, 9.918, 4.007], [-4.007, 4.25, 4.007], [-2.004, 2.834, 4.007], [2.004, 8.501, 4.007], [2.004, 2.834, 4.007], [-2.004, 8.501, 4.007], [-2.004, 1.417, 6.011], [2.004, 7.084, 6.011], [2.004, 1.417, 6.011], [-2.004, 7.084, 6.011], [0.0, 5.667, 6.011], [-4.007, 5.667, 6.011], [4.007, 5.667, 6.011], [0.0, 0.0, 6.011], [0.004, 4.241, 8.054], [-0.013, 9.949, 8.057], [2.008, 8.57, 7.912], [4.009, 4.262, 8.074], [-3.993, 4.281, 8.071], [2.016, 2.838, 7.978], [-2.002, 8.512, 7.982], [-2.011, 2.83, 8.005], [2.008, 7.144, 9.874], [0.046, 5.696, 10.027], [-6.002, 7.046, 9.967], [-1.971, 7.062, 9.981], [-0.032, 11.359, 10.074], [3.976, 5.692, 10.084], [5.979, 7.091, 10.04], [-3.973, 5.664, 10.118], [2.037, 2.994, 11.726], [2.05, 8.738, 11.735], [-2.019, 8.572, 11.832], [-2.008, 2.863, 11.979], [-0.005, 4.265, 12.16], [-0.012, 9.968, 12.172], [4.045, 4.266, 12.216], [-3.967, 4.351, 12.263], [2.134, 6.801, 13.138], [-5.986, 7.112, 13.776], [-2.379, 7.177, 13.915], [-1.77, 1.494, 14.055], [0.157, 10.918, 14.811], [0.174, 3.378, 14.84], [0.208, 7.149, 14.854], [-4.229, 5.334, 14.962], [3.73, 3.29, 15.017], [3.774, 7.163, 15.076], [-1.64, 9.141, 15.765], [1.872, 9.105, 15.753], [-1.618, 5.146, 15.793], [1.844, 5.191, 15.826], [1.056, 1.474, 16.443], [3.993, 5.245, 16.853], [-4.025, 3.405, 16.862], [-4.349, 7.139, 16.928], [-0.858, 7.145, 17.293], [7.138, 5.238, 17.335], [-0.868, 3.405, 17.357], [1.853, 7.151, 17.891], [-6.13, 5.171, 17.968], [1.883, 3.44, 17.991], [-2.73, 5.313, 18.285], [5.33, 7.151, 18.291], [-2.735, 8.978, 18.269], [-0.009, 5.252, 18.891], [0.01, 1.472, 18.927], [-0.018, 9.046, 18.879], [3.337, 5.298, 19.22], [-4.745, 7.142, 19.286], [3.34, 8.998, 19.219], [5.52, 5.247, 20.168], [-2.516, 7.152, 20.192], [-2.491, 3.38, 20.178], [0.793, 10.914, 20.519], [0.797, 7.155, 20.503], [0.788, 3.386, 20.528], [-4.54, 5.234, 21.186], [3.476, 7.153, 21.204], [3.463, 3.385, 21.194], [-1.058, 5.271, 21.478], [-1.058, 1.475, 21.463], [-1.061, 9.032, 21.467], [1.618, 5.272, 22.133], [1.628, 1.469, 22.132], [1.622, 9.032, 22.137], [4.908, 5.257, 22.477], [-3.113, 7.146, 22.493], [-3.091, 3.37, 22.492], [7.099, 5.255, 23.41], [-0.892, 7.169, 23.424], [-0.879, 3.358, 23.409], [-5.591, 5.261, 23.74], [2.391, 7.17, 23.756], [2.389, 3.365, 23.755], [-2.901, 5.27, 24.408], [5.087, 7.139, 24.403], [-2.923, 9.029, 24.399], [0.545, 5.265, 24.68], [0.553, 1.426, 24.701], [0.555, 9.091, 24.713]]}, "structure_relaxed_in_r2scan": {"lattice_angstrom": [[8.015, 5.667, 0.0], [-8.015, 5.667, 0.0], [2.311, 0.904, 42.252]], "species": ["Si", "Si", "Si", "Si", "Si", "Si", "Si", "Si", "Si", "Si", "Si", "Si", "Hf", "Hf", "Hf", "Hf", "Hf", "Hf", "Si", "Si", "Se", "Se", "Se", "Zn", "Se", "Se", "Se", "Zn", "Se", "Se", "Se", "Se", "Zn", "Zn", "Zn", "Zn", "Zn", "Zn", "Zn", "Zn", "Se", "Se", "Se", "Se", "Se", "Se", "Se", "Se", "Zn", "Zn", "Zn", "Zn", "Se", "Se", "Se", "Se", "Zn", "Zn", "Zn", "Zn", "Se", "Se", "Se", "Se", "Zn", "Zn", "Zn", "Zn", "Se", "Se", "Se", "Se", "Zn", "Zn", "Zn", "Zn", "Se", "Se", "Se", "Se", "Zn", "Zn", "Zn", "Zn", "Se", "Se", "Se", "Se", "Zn", "Zn", "Zn", "Zn", "Se", "Se", "Se", "Se", "Zn", "Zn", "Zn", "Zn", "Se", "Se", "Zn", "Se", "Se", "Zn", "Zn", "Zn", "Se", "Zn", "Se", "Se", "Zn", "Zn", "Se", "Zn", "Zn", "Zn", "Zn", "Zn", "Se", "Se", "Se", "Se", "Se", "Se", "Se", "Se", "Hf", "Hf", "Hf", "Hf", "Hf", "Hf", "Si", "Si", "Si", "Si", "Si", "Si", "Si", "Si", "Si", "Si", "Si", "Hf", "Hf", "Hf", "Hf", "Hf", "Hf", "Si", "Si", "Si", "Si", "Si", "Si", "Si", "Si", "Si", "Si", "Si", "Si", "Hf", "Hf", "Hf", "Hf", "Hf", "Hf", "Si", "Si", "Si", "Si", "Si", "Si", "Si", "Si", "Si", "Si", "Si", "Si", "Hf", "Hf", "Hf", "Hf", "Hf", "Hf"], "cartesian_positions_angstrom": [[0.926, 4.312, -16.88], [0.933, 8.14, -16.859], [-7.079, 6.23, -16.827], [4.168, 4.332, -16.47], [4.195, 8.119, -16.496], [-3.829, 6.252, -16.463], [-1.564, 2.426, -15.648], [-1.57, 6.274, -15.656], [-1.75, 10.025, -15.434], [1.646, 2.456, -15.272], [1.624, 6.232, -15.282], [1.778, 10.021, -15.215], [4.315, 6.2, -14.57], [-3.579, 4.334, -14.534], [-3.726, 8.171, -14.495], [-0.219, 4.358, -14.38], [-0.151, 8.224, -14.359], [-0.122, 0.49, -14.322], [2.476, 7.997, -13.864], [-5.526, 6.282, -13.537], [-2.013, 2.197, -13.224], [-1.966, 6.468, -13.234], [4.076, 4.425, -12.529], [2.276, 2.664, -12.044], [-0.422, 10.024, -12.187], [-4.543, 4.595, -12.002], [0.478, 4.28, -11.91], [1.563, 8.674, -11.742], [-1.962, 7.13, -10.095], [6.005, 7.175, -10.12], [-5.998, 7.08, -9.927], [1.979, 7.106, -9.958], [-0.075, 11.407, -9.999], [-0.042, 5.677, -9.937], [-3.92, 5.799, -9.833], [4.071, 5.773, -10.015], [-1.994, 8.453, -8.068], [-2.001, 2.776, -8.056], [2.0, 2.878, -7.989], [1.999, 8.536, -7.985], [-0.011, 9.928, -8.035], [4.02, 4.263, -8.072], [-3.988, 4.224, -7.985], [-0.018, 4.23, -7.976], [2.004, 7.084, -6.011], [-2.004, 7.084, -6.011], [-2.004, 1.417, -6.011], [2.004, 1.417, -6.011], [-4.007, 5.667, -6.011], [0.0, 0.0, -6.011], [0.0, 5.667, -6.011], [4.007, 5.667, -6.011], [-4.007, 4.25, -4.007], [0.0, 9.918, -4.007], [0.0, 4.25, -4.007], [4.007, 4.25, -4.007], [-2.004, 8.501, -4.007], [2.004, 2.834, -4.007], [2.004, 8.501, -4.007], [-2.004, 2.834, -4.007], [-2.004, 7.084, -2.004], [2.004, 1.417, -2.004], [2.004, 7.084, -2.004], [-2.004, 1.417, -2.004], [0.0, 0.0, -2.004], [4.007, 5.667, -2.004], [-4.007, 5.667, -2.004], [0.0, 5.667, -2.004], [0.0, 9.918, 0.0], [4.007, 4.25, 0.0], [-4.007, 4.25, 0.0], [0.0, 4.25, 0.0], [2.004, 2.834, 0.0], [-2.004, 2.834, 0.0], [-2.004, 8.501, 0.0], [2.004, 8.501, 0.0], [2.004, 1.417, 2.004], [-2.004, 1.417, 2.004], [-2.004, 7.084, 2.004], [2.004, 7.084, 2.004], [4.007, 5.667, 2.004], [0.0, 5.667, 2.004], [0.0, 0.0, 2.004], [-4.007, 5.667, 2.004], [4.007, 4.25, 4.007], [0.0, 4.25, 4.007], [0.0, 9.918, 4.007], [-4.007, 4.25, 4.007], [-2.004, 2.834, 4.007], [2.004, 8.501, 4.007], [2.004, 2.834, 4.007], [-2.004, 8.501, 4.007], [-2.004, 1.417, 6.011], [2.004, 7.084, 6.011], [2.004, 1.417, 6.011], [-2.004, 7.084, 6.011], [0.0, 5.667, 6.011], [-4.007, 5.667, 6.011], [4.007, 5.667, 6.011], [0.0, 0.0, 6.011], [0.007, 4.253, 8.052], [-0.011, 9.951, 8.048], [2.009, 8.572, 7.92], [4.013, 4.265, 8.056], [-3.988, 4.285, 8.062], [2.017, 2.852, 7.968], [-1.998, 8.514, 7.985], [-2.007, 2.84, 8.001], [2.009, 7.149, 9.878], [0.051, 5.695, 10.054], [-5.991, 7.04, 9.929], [-1.964, 7.072, 9.98], [-0.029, 11.368, 10.079], [3.973, 5.7, 10.079], [5.984, 7.094, 10.014], [-3.96, 5.664, 10.129], [2.048, 3.012, 11.681], [2.041, 8.75, 11.774], [-2.035, 8.604, 11.837], [-2.009, 2.833, 11.992], [-0.008, 4.246, 12.141], [-0.022, 10.006, 12.158], [4.031, 4.306, 12.159], [-3.958, 4.356, 12.242], [2.052, 6.831, 13.178], [-5.995, 7.132, 13.714], [-2.412, 7.211, 13.888], [-1.776, 1.504, 14.061], [0.182, 10.94, 14.802], [0.184, 3.36, 14.849], [0.13, 7.136, 14.903], [-4.276, 5.338, 14.978], [3.692, 3.29, 15.057], [3.758, 7.14, 15.083], [-1.658, 9.147, 15.739], [1.849, 9.076, 15.778], [-1.648, 5.154, 15.783], [1.834, 5.207, 15.856], [1.21, 1.461, 16.383], [4.059, 5.243, 16.84], [-3.983, 3.396, 16.837], [-4.296, 7.135, 16.968], [-0.885, 7.146, 17.327], [7.152, 5.209, 17.339], [-0.878, 3.436, 17.357], [1.861, 7.147, 17.898], [-6.139, 5.176, 17.998], [1.86, 3.42, 18.006], [-2.733, 5.299, 18.323], [5.336, 7.146, 18.266], [-2.731, 8.99, 18.304], [-0.023, 5.264, 18.906], [0.006, 1.47, 18.903], [-0.025, 9.026, 18.892], [3.346, 5.285, 19.216], [-4.76, 7.136, 19.325], [3.349, 9.0, 19.225], [5.517, 5.254, 20.186], [-2.528, 7.147, 20.216], [-2.492, 3.37, 20.193], [0.795, 10.906, 20.532], [0.791, 7.151, 20.512], [0.79, 3.384, 20.533], [-4.537, 5.228, 21.219], [3.473, 7.146, 21.197], [3.469, 3.384, 21.21], [-1.058, 5.259, 21.506], [-1.065, 1.473, 21.476], [-1.068, 9.035, 21.496], [1.622, 5.258, 22.151], [1.621, 1.463, 22.159], [1.621, 9.03, 22.16], [4.9, 5.258, 22.502], [-3.124, 7.141, 22.53], [-3.096, 3.355, 22.517], [7.08, 5.256, 23.431], [-0.909, 7.156, 23.442], [-0.886, 3.354, 23.424], [-5.606, 5.25, 23.775], [2.391, 7.157, 23.759], [2.385, 3.359, 23.767], [-2.91, 5.255, 24.45], [5.081, 7.13, 24.434], [-2.935, 9.036, 24.43], [0.554, 5.26, 24.699], [0.54, 1.436, 24.73], [0.538, 9.074, 24.73]]}}], "notes_on_the_results": {"notes": ["in cell 1 the two interfaces together are rich in the semiconductor's anions, as the search could choose among a face's endings and add atoms; a real contact with fewer to draw on could have another barrier", "the search could add or remove atoms at the chemical potentials given, as if from a reservoir, and the interface energy includes what that gained; had the two crystals been their only source, with pure elements left over, the same cells would give 1.53 J/m², or less if those elements reacted in turn", "the calculated gap is 0.2 to 0.4 eV narrower than the measured one"]}, "run_times": ["structure search with the learned potential PET-MAD, 2 runs (162 to 187 atoms): 582 to 1,155 s each on 16 vCPUs (AMD EPYC).", "r²SCAN relaxation in our DFT code (187 atoms): 511 s on 16 vCPUs (AMD EPYC).", "r²SCAN single point in our DFT code (187 atoms): 1,022 s on 60 vCPUs (AMD EPYC)."]}